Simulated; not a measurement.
{"formula": "TiMo2Si6", "space_group": "C222", "property": "relaxed structure and formation energy", "method": {"name": "r²SCAN", "program": "dft", "known_error": "On alloys and other crystals with few anions or none in our tests, it missed measured formation enthalpies by 0.05 eV per atom and volumes by 1.5% on average. Its competing phases and elements may have used any of our builds. Put on one zero, their energies agreed within 0.13 meV per atom in nine of ten, but about one magnetic run in fifty ended in another state."}, "notes": ["A learned potential took the relaxation's first steps, and DFT finished it. No distortion of lower symmetry was looked for, except any that an order of spins or orbitals brings, so the crystal may be unstable against one.", "The hull is built from a list of measured and predicted phases of these elements, in the same method. Most of those were relaxed by a learned potential and then loosely by DFT, which in a few left the potential's cell as it was.", "In our tests the cohesive energies of 22 transition metals missed by 0.4 eV per atom on average, and a compound carries its elements' errors in proportion.", "The states at the Fermi level are averaged over about 0.1 eV.", "A label such as Si1 counts that element's sites, in the structure's order.", "The formation energy is relative to ω-Ti (lower in r²SCAN than its usual form), bcc Mo and diamond Si.", "The TiSi₂ in the mixture lies 23 meV per atom below its usual form, which is in space group Fddd (COD 1532210).", "Our list of phases has no other structure of this formula, so none was compared.", "The relaxed crystal is itself among the listed phases, one from the Materials Project."], "structure": {"cell": {"a": 4.678, "b": 8.051, "c": 6.455}, "sites": [["Ti", "2a", 0, 0, 0], ["Mo", "4k", 0.25, 0.25, 0.6683], ["Si", "4g", 0, 0.3433, 0], ["Si", "8l", 0.2427, 0.4174, 0.3315]], "relaxed_in": "r²SCAN", "before_relaxation": {"source": "a calculated one from the Materials Project", "space_group": "C222", "cell": {"a": 4.712, "b": 8.09, "c": 6.487}, "sites": [["Ti", "2a", 0, 0, 0], ["Mo", "4k", 0.25, 0.25, 0.6681], ["Si", "4g", 0, 0.3423, 0], ["Si", "8l", 0.2423, 0.4177, 0.3312]]}}, "values": {"formation_energy_eV_per_atom": -0.47, "energy_above_hull_meV_per_atom": 26, "cohesive_energy_eV_per_atom": 5.35, "band_gap_eV": 0.0, "states_at_fermi_level_per_eV_per_atom": 0.33, "unenhanced_sommerfeld_coefficient_mJ_per_K2_per_mol_of_atoms": 0.79, "density_g_per_cm3": 5.58, "volume_Å3_per_atom": 13.51, "magnetic_order": "none", "dimensions_of_bonding": 3, "is_polar": false, "nearest_neighbours_Å": {"Si–Si": 2.49, "Ti–Si": 2.54, "Mo–Si": 2.55}, "neighbours": {"Ti": "10 Si (4 at 2.54, 4 at 2.66 and 2 at 2.76 Å) and 4 Mo at 3.16 Å", "Mo": "10 Si at 2.55 to 2.73 Å, 2 Ti at 3.16 Å and 2 Mo at 3.19 Å", "Si1": "5 Si (2 at 2.49, 1 at 2.52 and 2 at 2.78 Å), 2 Mo at 2.55 Å and 3 Ti (2 at 2.66 and 1 at 2.76 Å)", "Si2": "5 Si at 2.49 to 2.75 Å, 1 Ti at 2.54 Å and 4 Mo at 2.56 to 2.73 Å"}, "lowest_mixture_of_other_formulas": [{"formula": "MoSi2", "space_group": "I4/mmm", "share_of_atoms": 0.667, "formation_energy_eV_per_atom": -0.471, "structure_is_from": "the Materials Project"}, {"formula": "TiSi2", "space_group": "Cmcm", "share_of_atoms": 0.333, "formation_energy_eV_per_atom": -0.547, "structure_is_from": "the Materials Project"}], "energy_above_that_mixture_meV_per_atom": 26}, "notes_on_the_results": {"notes": ["No lower state came from starting with parallel or opposed spins."]}, "run_times": {"relaxation_and_ground_state": ["The learned potential PET-MAD, first guess at the structure, which DFT may not use (9 atoms): 11 s on 4 vCPUs (Intel Xeon).", "r²SCAN single point, 13 runs: from 5 s (9 atoms, 288 k-points, light settings) to 59 s (18 atoms, 144 k-points, spin-polarised, light settings) on 4 vCPUs, summing to 4.8 min.", "r²SCAN relaxation (9 atoms, 320 k-points, 7 steps): 26 s on 4 vCPUs (Intel Xeon Platinum 8488C).", "r²SCAN single point with band energies (9 atoms, 360 k-points, bands at 301 k-points): 41 s on 4 vCPUs (Intel Xeon 6975P-C).", "Together these used 24 vCPU-minutes."]}}